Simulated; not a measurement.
{"formula": "Ni7Pt4Ge", "space_group": "Cm", "property": "plasma frequency and Fermi velocity", "method": {"name": "r²SCAN", "program": "The DFT code and BoltzTraP2 26.3.1", "known_error": "In our tests on 28 metals, its plasma frequencies missed the measured ones by 13% in the median and were mostly too high, most of all in the magnets Fe and FeSn, at 1.7 and 2.6 times the measured."}, "notes": ["BoltzTraP2 interpolated the bands from 2998 irreducible k-points. The sums over the Fermi surface are at 300 K, without spin–orbit coupling. The plasma frequency is Drude's, unscreened. All electrons are taken to have one mean free path λ, which isn't calculated. Correlations that make electrons heavier are left out.", "These are the figures of the magnetic order that is given, and can change much with that order.", "The remaining notes are on the crystal's structure and ground state.", "r²SCAN can give a metal moments that are too large, or that the real one lacks, and can choose the wrong order."], "values": {"plasma_frequency_eV": 4.28, "rms_fermi_velocity_1e5_m_per_s": 3.41, "resistivity_times_mean_free_path_1e-16_ohm_m2": 11.0, "lowest_plasma_frequency_eV": 3.51, "highest_plasma_frequency_eV": 5.07, "resistivity_times_mean_free_path_along_best_axis_1e-16_ohm_m2": 7.17, "resistivity_times_mean_free_path_along_worst_axis_1e-16_ohm_m2": 19.3, "spin_polarisation_of_current_percent": 37}, "structure": {"cell": {"a": 13.289, "b": 2.702, "c": 8.918, "beta": 109.3}, "sites": [["Ni", "2a", 0, 0, 0], ["Ni", "2a", 0.0527, 0, 0.7545], ["Ni", "2a", 0.2697, 0, 0.2466], ["Ni", "2a", 0.336, 0, 0.9894], ["Ni", "2a", 0.4556, 0, 0.5075], ["Ni", "2a", 0.6111, 0, 0.2487], ["Ni", "2a", 0.7321, 0, 0.757], ["Pt", "2a", 0.1154, 0, 0.5115], ["Pt", "2a", 0.6701, 0, 0.9981], ["Pt", "2a", 0.7928, 0, 0.5046], ["Pt", "2a", 0.9381, 0, 0.2419], ["Ge", "2a", 0.3996, 0, 0.7635]], "relaxed_in": "r²SCAN", "starting_structure": "a calculated one from the Alexandria database"}, "ground_state": {"method": "r²SCAN", "program": "dft", "energy_above_hull_meV_per_atom": 77, "magnetic_order": "ferromagnetic"}, "notes_on_the_results": {"notes": ["The plasma frequency is 5.07 eV along b, 4.13 at 7° from a and 3.51 at 7° from the normal to the ab plane, with a root mean square of 4.28.", "The resistivity times λ is 7.17 × 10⁻¹⁶ Ω m² along b, 12.3 at 5° from a and 19.3 at 5° from the normal to the ab plane, with a harmonic mean of 11.0.", "The mean plasma frequency is 3.54 eV for the majority spin and 2.41 eV for the minority spin, which add in squares. In these sums the two spins have 0.19 and 0.57 states per eV and atom, with root-mean-square velocities of 5.69 and 2.21 × 10⁵ m/s. With one relaxation time, the current's spin polarisation is 37%, in favour of the majority spin."]}, "run_times": {"this_property": ["r²SCAN single point with band energies, 18 runs (12 atoms, 600 k-points, spin-polarised): from 71 s (bands at 336 k-points) to 7.1 min (bands at 333 k-points) on 16 vCPUs, summing to 49 min.", "BoltzTraP2, band interpolation and Boltzmann transport, 4 runs (12 atoms): from 20 s (30 bands, 138 irreducible k-points) to 89 s (31 bands, 2,998 irreducible k-points) on 4 vCPUs (AMD EPYC), summing to 2.8 min.", "Together these used 13 vCPU-hours."]}}